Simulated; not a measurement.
{"formula": "C11H10BF2IN2", "space_group": "P-1", "property": "band gap", "method": {"name": "HSE06, without phonons or spin–orbit coupling, but for the values that name the coupling", "program": "dft", "known_error": ""}, "notes": ["The change that spin–orbit coupling makes to the gap is from HSE06 made self-consistent with it.", "Coordinates of k are in the reciprocal axes of the conventional cell."], "values": {"band_gap_eV": 2.35, "gap_type": "indirect, but nearly direct", "valence_top_at": "zone-boundary point k = (0, 0.5, −0.5)", "conduction_bottom_at": "zone-boundary point k = (0, 0, 0.5)", "least_direct_gap_eV": 2.38, "least_direct_gap_at": "zone-boundary point k = (0, 0, 0.5)", "band_gap_with_spin_orbit_eV": 2.34, "gap_type_with_spin_orbit": "indirect", "least_direct_gap_with_spin_orbit_eV": 2.37}, "structure": {"cell": {"a": 7.241, "b": 8.464, "c": 9.979, "alpha": 95.06, "beta": 93.26, "gamma": 113.36}, "sites": [["C", "2i", 0.0104, 0.1853, 0.3082], ["C", "2i", 0.021, 0.7294, 0.7993], ["C", "2i", 0.0642, 0.448, 0.2427], ["C", "2i", 0.149, 0.4674, 0.3762], ["C", "2i", 0.2597, 0.6172, 0.465], ["C", "2i", 0.3417, 0.6085, 0.59], ["C", "2i", 0.4193, 0.4821, 0.7561], ["C", "2i", 0.4239, 0.3427, 0.8342], ["C", "2i", 0.477, 0.0681, 0.3116], ["C", "2i", 0.4628, 0.7436, 0.693], ["C", "2i", 0.489, 0.3373, 0.2045], ["H", "2i", 0.0347, 0.9515, 0.6854], ["H", "2i", 0.0664, 0.5517, 0.1863], ["H", "2i", 0.2814, 0.7418, 0.4334], ["H", "2i", 0.279, 0.279, 0.8757], ["H", "2i", 0.3164, 0.0041, 0.3255], ["H", "2i", 0.3955, 0.2754, 0.111], ["H", "2i", 0.4473, 0.2428, 0.7697], ["H", "2i", 0.4366, 0.9581, 0.6066], ["H", "2i", 0.5035, 0.0092, 0.2166], ["H", "2i", 0.4563, 0.6047, 0.0827], ["B", "2i", 0.1752, 0.2708, 0.5568], ["N", "2i", 0.1129, 0.3048, 0.414], ["N", "2i", 0.3177, 0.4496, 0.6327], ["I", "2i", 0.1672, 0.8467, 0.9889], ["F", "2i", 0.0048, 0.1989, 0.6277], ["F", "2i", 0.2694, 0.1563, 0.5464]], "relaxed_in": "r²SCAN+rVV10", "starting_structure": "a measured one from the Crystallography Open Database"}, "ground_state": {"method": "r²SCAN+rVV10", "program": "dft", "energy_above_hull_meV_per_atom": 215, "band_gap_eV": 1.83, "band_gap_with_spin_orbit_eV": 1.81, "magnetic_order": "none"}, "notes_on_the_results": {"notes": ["The remaining notes are on the crystal's structure and ground state.", "Its volume ends 5% smaller than in the measured structure from which it began. The calculation leaves out thermal and zero-point expansion."]}, "run_times": {"this_property": ["HSE06 single point with band energies (54 atoms, 24 k-points, bands at 6 k-points): 54 s on 32 vCPUs (Intel Xeon).", "HSE06 single point with band energies (54 atoms, 8 k-points, bands at 2 k-points): 17 s on 16 vCPUs (AMD EPYC).", "HSE06+SOC single point with band energies (54 atoms, 8 k-points, bands at 2 k-points): 2.4 min on 32 vCPUs (Intel Xeon).", "Together these used 1.8 vCPU-hours."]}}